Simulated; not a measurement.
{"formula": "Fe4RhPd", "space_group": "F-43m", "property": "Bader charges", "method": {"name": "r²SCAN, with Bader's analysis of the density", "program": "our DFT code", "known_error": "In our tests on over 100 crystals, our DFT code's and VASP's mean charges of an element differed by 0.01 e in the median, and by about 0.3 e at most, in perchlorates, where our DFT code's match a calculation with all the electrons."}, "notes": ["A Bader charge is not an oxidation state: in a salt it's usually smaller, and in an alloy it also counts how the atoms share the space.", "Our own script averages the atoms' charges, and gives any maximum of the density on a bond between two like atoms of a non-metal or metalloid to those atoms.", "Electrons between the atoms, as in an electride, count as an atom's unless the density has a maximum there.", "The remaining notes are on the crystal's structure and ground state.", "r²SCAN puts the magnetic metals Cr, Fe and Co too low in energy beside many of their compounds, so one that has been made can seem unstable, most of all where that element is among its competing phases.", "r²SCAN can give a metal moments that are too large, or that the real one lacks, and can choose the wrong order."], "caution": "The crystal's structure or ground state is in some doubt; see the notes after the results.", "values": {"mean_charges_e": {"Fe": 0.23, "Rh": -0.47, "Pd": -0.46}, "mean_basin_volumes_Å3": {"Fe": 10.9, "Rh": 17.0, "Pd": 16.6}}, "structure": {"cell": {"a": 6.759}, "sites": [["Fe", "16e", 0.6256, 0.6256, 0.6256], ["Rh", "4a", 0, 0, 0], ["Pd", "4c", 0.25, 0.25, 0.25]], "relaxed_in": "r²SCAN", "starting_structure": "a calculated one from the Alexandria database"}, "ground_state": {"method": "r²SCAN", "program": "our DFT code", "energy_above_hull_meV_per_atom": 146, "magnetic_order": "ferromagnetic"}, "notes_on_the_results": {"notes": ["The remaining notes are on the crystal's structure and ground state.", "The ground state leaves out spin–orbit coupling, which is strong on Rh, and can change or remove the moments, and with them the order and any gap."]}, "run_times": {"this_property": ["Our DFT code, r²SCAN single point with Bader charges (6 atoms, 11×11×11 k-mesh, spin-polarised): 51 s on 4 vCPUs (AMD EPYC)."]}}